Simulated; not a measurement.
{"formula": "KH2PO2", "space_group": "C2/c", "property": "surface energy and band edges", "of": {"face": "(0 0 1)", "termination": "H, with O at 0.45 Å beneath it as cut"}, "method": {"name": "r²SCAN on a slab, with HSE06 for the band edges that are marked so", "program": "dft", "known_error": "In our tests on ten faces, ionisation energies were on average 0.4 eV off in HSE06 and 0.8 in r²SCAN, and up to 1.1 and 1.7 too low (MgO), and seven faces' affinities 0.3 and 0.4 eV off on average, and up to 0.9 and 1.2; the surface energy is untested."}, "notes": ["The cut breaks 7.5 K–H (3.05 Å) and 7.5 K–O (2.73 Å) bonds per nm², for the two new faces together.", "The slab is bare and stoichiometric. A learned potential (PET-OMat) chose its cut and starting positions, from which r²SCAN relaxed it, with its middle held. A reconstruction may have been missed.", "The remaining notes are on the crystal's structure and ground state.", "The gap in r²SCAN is typically 20 to 30% too narrow, by our tests."], "values": {"surface_energy_J_per_m2": 0.15, "ionisation_energy_eV": 6.23, "electron_affinity_eV": 0.52, "ionisation_energy_hse06_eV": 6.92, "electron_affinity_hse06_eV": 0.19, "tensile_surface_stress_averaged_over_directions_N_per_m": 0.1, "outer_atoms_move_out_from_slab_middle_A": {"H": 0.15}}, "structure": {"cell": {"a": 7.325, "b": 7.235, "c": 7.164, "beta": 117.08}, "sites": [["K", "4e", 0, 0.1428, 0.25], ["H", "8f", 0.1331, 0.4457, 0.9064], ["P", "4e", 0, 0.6781, 0.25], ["O", "8f", 0.1216, 0.2143, 0.6643]], "relaxed_in": "r²SCAN", "starting_structure": "a measured one from the Crystallography Open Database", "slab": {"atoms": 36, "thickness_A": 19.1, "surface_cell": {"a": 5.15, "b": 5.15, "gamma": 90.7}}}, "ground_state": {"method": "r²SCAN", "program": "dft", "energy_above_hull_meV_per_atom": 35, "magnetic_order": "none"}, "run_times": {"this_property": ["The learned potential PET-OMat, first guess at the structure, which DFT may not use (12 atoms): 12 s on 4 vCPUs (AMD EPYC).", "The learned potential PET-OMat, screening and relaxations of candidate slabs, 3 runs (at most 128 atoms): from 53 s (1 face) to 5.4 min (13 faces) on 16 vCPUs (Intel Xeon), summing to 7.5 min.", "r²SCAN relaxation in a fixed cell, 6 runs (cell with vacuum): from 11 s (36 atoms, 9 k-points, 5 steps) to 24 s (60 atoms, 12 k-points, 4 steps) on 16 vCPUs (AMD EPYC), summing to 1.7 min.", "r²SCAN single point, 4 runs (cell with vacuum): from 9 s (36 atoms, 12 k-points) to 21 s (60 atoms, 12 k-points) on 16 vCPUs (AMD EPYC), summing to 59 s.", "r²SCAN single point, 8 runs: from 6 s (12 atoms, 4×4×4 k-mesh) to 20 s (36 atoms, 4 k-points, cell with vacuum) on 4 vCPUs (AMD EPYC), summing to 1.8 min.", "r²SCAN single point with band energies, 3 runs (cell with vacuum): from 24 s (36 atoms, 16 k-points, bands at 38 k-points) to 39 s (60 atoms, 12 k-points, bands at 29 k-points) on 16 vCPUs (AMD EPYC), summing to 1.7 min.", "r²SCAN single point with band energies (12 atoms, 45 k-points, bands at 1 k-point): 5 s on 4 vCPUs (AMD EPYC).", "HSE06 single point with band energies (12 atoms, 45 k-points, bands at 1 k-point): 8 s on 16 vCPUs (AMD EPYC).", "HSE06 single point, 3 runs (cell with vacuum): from 18 s (24 atoms, 9 k-points) to 35 s (36 atoms, 6 k-points) on 16 vCPUs (AMD EPYC), summing to 75 s.", "Together these used 3.7 vCPU-hours.", "These runs were for 3 cuts of its faces together."]}}